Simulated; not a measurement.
{"formula": "CaSiO3", "space_group": "P2_1/c", "property": "band gap", "method": {"name": "HSE06, without phonons or spin–orbit coupling, but for the values that name the coupling", "program": "dft"}, "notes": ["Coordinates of k are in the reciprocal axes of the conventional cell.", "The remaining notes are on the crystal's structure and ground state.", "A crystal with this formula and space group has been made, but this one began from another, predicted structure, and needn't have the same arrangement of atoms."], "caution": "The crystal's structure or ground state is in some doubt; see the notes after the results.", "structure": {"cell": {"a": 7.144, "b": 5.92, "c": 12.83, "beta": 115.28}, "sites": [["Ca", "4e", 0.2153, 0.1063, 0.1257], ["Ca", "4e", 0.2573, 0.5756, 0.35], ["Si", "4e", 0.1501, 0.0896, 0.4071], ["Si", "4e", 0.4451, 0.6539, 0.1241], ["O", "4e", 0.0095, 0.6263, 0.8502], ["O", "4e", 0.0448, 0.1694, 0.9044], ["O", "4e", 0.3028, 0.1096, 0.3382], ["O", "4e", 0.3142, 0.0607, 0.5448], ["O", "4e", 0.3888, 0.6207, 0.5484], ["O", "4e", 0.4282, 0.6721, 0.2433]], "relaxed_in": "r²SCAN", "starting_structure": "a calculated one from the Alexandria database"}, "values": {"band_gap_eV": 6.74, "gap_type": "indirect, but nearly direct", "valence_top_at": "zone-boundary point k = (0.5, 0, 0)", "conduction_bottom_at": "Γ", "least_direct_gap_eV": 6.75, "least_direct_gap_at": "Γ", "band_gap_with_spin_orbit_eV": 6.74}, "ground_state": {"method": "r²SCAN", "program": "dft", "energy_above_hull_meV_per_atom": 30, "band_gap_eV": 5.71, "magnetic_order": "none"}, "notes_on_the_results": {"notes": ["Spin–orbit coupling doesn't change the gap in r²SCAN on this structure, and so is taken not to change HSE06's.", "The remaining notes are on the crystal's structure and ground state.", "The crystal lies 30 meV per atom above another structure of this formula, a measured one (COD 9005777) in space group P-1."], "on_the_method": {"known_error": "In our tests on 19 crystals other than halides to which it gave over 6 eV, HSE06 missed the measured gap, mostly an edge of absorption, by 0.65 eV on average, and was usually too narrow."}}, "run_times": {"this_property": ["HSE06 single point with band energies (40 atoms, 12 k-points, bands at 6 k-points): 28 s on 16 vCPUs (AMD EPYC).", "r²SCAN+SOC single point with band energies (40 atoms, 24 k-points, with a search for the band edges over many further k-points): 34 s on 16 vCPUs (AMD EPYC).", "Together these used 17 vCPU-minutes.", "Of these, the runs added for a study of the band edges with spin–orbit coupling (methods run: r²SCAN+SOC) used 9.1 vCPU-minutes.", "A calculation may also rest on runs that weren't added for it."]}}